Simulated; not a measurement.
{"formula": "SrLaAg10", "space_group": "Pmmm", "property": "plasma frequency and Fermi velocity", "method": {"name": "r²SCAN", "program": "The DFT code and BoltzTraP2 26.3.1", "known_error": "In our tests on 28 metals, its plasma frequencies missed the measured ones by 13% in the median and were mostly too high, most of all in the magnets Fe and FeSn, at 1.7 and 2.6 times the measured."}, "notes": ["BoltzTraP2 interpolated the bands from 6770 irreducible k-points. The sums over the Fermi surface are at 300 K, without spin–orbit coupling. The plasma frequency is Drude's, unscreened. All electrons are taken to have one mean free path λ, which isn't calculated. Correlations that make electrons heavier are left out."], "values": {"plasma_frequency_eV": 4.56, "rms_fermi_velocity_1e5_m_per_s": 5.91, "resistivity_times_mean_free_path_1e-16_ohm_m2": 15.9, "lowest_plasma_frequency_eV": 3.36, "highest_plasma_frequency_eV": 6.17, "resistivity_times_mean_free_path_along_best_axis_1e-16_ohm_m2": 9.93, "resistivity_times_mean_free_path_along_worst_axis_1e-16_ohm_m2": 24.4}, "structure": {"cell": {"a": 4.628, "b": 5.669, "c": 9.796}, "sites": [["Sr", "1a", 0, 0, 0], ["La", "1g", 0, 0.5, 0.5], ["Ag", "1d", 0.5, 0, 0.5], ["Ag", "1f", 0.5, 0.5, 0], ["Ag", "2q", 0, 0, 0.3352], ["Ag", "2r", 0, 0.5, 0.1684], ["Ag", "4v", 0.5, 0.2528, 0.2535]], "relaxed_in": "r²SCAN", "starting_structure": "a calculated one from the Alexandria database"}, "ground_state": {"method": "r²SCAN", "program": "dft", "energy_above_hull_meV_per_atom": 20, "magnetic_order": "none"}, "notes_on_the_results": {"notes": ["The plasma frequency is 6.17 eV along a, 3.61 along c and 3.36 along b, with a root mean square of 4.56. On their own k-mesh, these sums have 0.49 states per eV and atom at the Fermi level.", "The resistivity times λ is 9.93 × 10⁻¹⁶ Ω m² along a, 21.2 along c and 24.4 along b, with a harmonic mean of 15.9."]}, "run_times": {"this_property": ["r²SCAN single point with band energies, 24 runs (12 atoms, 180 k-points): from 14 s (bands at 150 k-points) to 71 s (bands at 609 k-points) on 16 vCPUs, summing to 12 min.", "BoltzTraP2, band interpolation and Boltzmann transport, 5 runs (12 atoms, 8 bands): from 4 s (60 irreducible k-points) to 32 s (2,436 irreducible k-points) on 4 vCPUs (Intel Xeon), summing to 57 s.", "BoltzTraP2, band interpolation and Boltzmann transport (12 atoms, 8 bands, 6,770 irreducible k-points): 2.7 min on 32 vCPUs (AMD EPYC).", "Together these used 4.7 vCPU-hours."]}}